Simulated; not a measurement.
{"formula": "Ca6FeN5", "space_group": "P6_3/mcm", "property": "altermagnetism and spin splitting", "method": {"name": "r²SCAN", "program": "dft", "known_error": "Its classing of a given order agreed with a second analysis for all 137 antiferromagnets in our tests, so it is as sure as the calculated order and structure."}, "notes": ["These values belong to the calculated collinear order, which may well not be the real one, and another order would have others.", "The remaining notes are on the crystal's structure and ground state.", "r²SCAN can choose the wrong magnetic order, or give one to a crystal that really has none."], "caution": "The crystal's structure or ground state is in some doubt; see the notes after the results.", "structure": {"cell": {"a": 6.213, "c": 12.179}, "sites": [["Ca", "12k", 0.3996, 0, 0.1208], ["Fe", "2a", 0, 0, 0.25], ["N", "4d", "1/3", "2/3", 0], ["N", "6g", 0.7122, 0, 0.25]], "relaxed_in": "r²SCAN", "starting_structure": "a calculated one from the Materials Project"}, "values": {"is_altermagnet": false, "largest_spin_moment_within_a_sphere_μB": 2.16}, "ground_state": {"method": "r²SCAN", "program": "dft", "energy_above_hull_meV_per_atom": 0, "magnetic_order": "antiferromagnetic"}, "notes_on_the_results": {"notes": ["In the calculated order, spins are opposed in all of the Fe–Fe pairs at 6.09 Å and in 2/3 at 6.21 Å. The real crystal's pattern can be another.", "It isn't an altermagnet, since a translation takes one spin's atoms to the other's, which makes the two spins' bands the same at every k-point. None of the orders that were searched is one.", "The remaining notes are on the crystal's structure and ground state.", "A distortion to a lower symmetry strains the crystal by up to 0.7% and shifts atoms by up to 0.09 Å, which is averaged out in the structure that is given.", "Without a U, the gap in r²SCAN of a compound with moments on an open d shell can be several times too narrow."]}}